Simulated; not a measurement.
{"formula": "Cs2RbK2ReO6", "space_group": "C2/m", "property": "effective masses", "method": {"name": "r²SCAN without spin–orbit coupling or phonons, as the bare bands' conductivity masses, averaged over each edge's carriers at 300 K", "program": "The DFT code and BoltzTraP2 26.3.1", "known_error": "We have no test on bands as narrow as its holes', whose masses depend strongly on the functional, and whose real carriers often hop as small polarons, while in our tests the electrons' masses of 12 semiconductors were 8% off HSE06's."}, "notes": ["A carrier's mass is the harmonic mean over directions.", "The distance to the next band is the least at one k-point, among the states within 0.1 eV of the edge.", "Spin–orbit coupling on its heavy atoms can change the masses markedly.", "Coordinates of k are in the reciprocal axes of the conventional cell.", "The remaining notes are on the crystal's structure and ground state.", "The gap in r²SCAN is typically 20 to 30% too narrow, by our tests."], "values": {"electron_mass_mₑ": 1.0, "electron_masses_by_direction_mₑ": {"at 11° from [101]": 0.83, "along b": 1.0, "at 14° from [10−1]": 1.2}, "electron_density_of_states_mass_mₑ": 0.96, "effective_density_of_conduction_states_at_300_K_per_cm3": 2.4e+19, "conduction_bottom_at": "zone-boundary point k = (0, 1, 0)", "distance_to_the_next_conduction_band_eV": 0.4, "hole_mass_mₑ": 8.8, "hole_masses_by_direction_mₑ": {"at 7° from [101]": 4.4, "at 9° from [10−1]": 11, "along b": 42}, "hole_density_of_states_mass_mₑ": 19, "effective_density_of_valence_states_at_300_K_per_cm3": 2e+21, "valence_top_at": "near k = (0.28, 1, 0.14)", "distance_to_the_next_valence_band_eV": 0.01}, "structure": {"cell": {"a": 6.441, "b": 11.252, "c": 6.664, "beta": 110.33}, "sites": [["Cs", "4g", 0, 0.3274, 0], ["Rb", "2a", 0, 0, 0], ["K", "4h", 0, 0.1663, 0.5], ["Re", "2d", 0, 0.5, 0.5], ["O", "4i", 0.3215, 0, 0.6756], ["O", "8j", 0.1838, 0.3808, 0.6748]], "relaxed_in": "r²SCAN", "starting_structure": "a calculated one from the Open Quantum Materials Database"}, "ground_state": {"method": "r²SCAN", "program": "dft", "energy_above_hull_meV_per_atom": 8, "magnetic_order": "none"}, "run_times": {"this_property": ["r²SCAN single point with band energies, 5 runs (12 atoms, 36 k-points): from 8 s (bands at 77 k-points) to 24 s (bands at 320 k-points) on 16 vCPUs, summing to 69 s.", "r²SCAN single point with band energies (12 atoms, 36 k-points, bands at 1 k-point): 6 s on 4 vCPUs (AMD EPYC).", "BoltzTraP2, band interpolation and Boltzmann transport (12 atoms, 7 bands, 592 irreducible k-points): 11 s on 4 vCPUs (AMD EPYC).", "Together these used 20 vCPU-minutes."]}}